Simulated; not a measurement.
{"formula": "FePS3", "space_group": "P-1", "property": "the electronic and static permittivities, Born charges and optical vibrations at Γ", "method": {"name": "the dielectric response, starting from the crystal as relaxed in PBE+D3", "program": "our DFT code", "run_in": "PBE+D3", "as_run": ["Our DFT code calculated the response to a field and the vibrations at Γ by perturbation theory in PBE+D3, for the relaxed crystal, in its magnetic order."], "by_quantity": ["birefringence: PBE+D3, of the electrons alone, at long wavelengths; in size", "refractive index: PBE+D3, of the electrons alone, at long wavelengths"], "in_general": "Perturbation theory gives the electronic permittivity and, except in most magnets, the Born charges. Where it can't take the ground state's functional, another stands in. Harmonic vibrations give the ions' part. Against measurements, r²SCAN's electronic permittivity was typically 5% off (HSE06's 2%), at worst 31% high or 66% low, and the top frequency 3%. Across 120 crystals, r²SCAN's static permittivity was typically 4% off below 20, and 21% above. Our DFT code gives the electrons' response and force constants. A repeat uses VASP. Our own scripts take slopes where runs give only forces or Berry phases, impose symmetry and sum rules, find the modes, and apply Gonze and Lee's formulas.", "caveats": ["In our tests r²SCAN's ε∞ was 7% above measurement in GaAs, but 29% in Cu₂O, whose band edge has d states."]}, "notes": ["Our DFT code calculated the response to a field and the vibrations at Γ by perturbation theory in PBE+D3, for the relaxed crystal, in its magnetic order."], "caution": "Some of these results are doubtful; see the notes after them.", "values": {"electronic_permittivity": 14.61, "static_permittivity": 17.8, "refractive_index": 3.823, "birefringence": 2.363, "lowest_optical_vibration_at_Γ_in_cm⁻¹": 55, "highest_vibration_at_Γ_without_the_longitudinal_shift_in_cm⁻¹": 557, "highest_vibration_at_Γ_with_the_longitudinal_shift_in_cm⁻¹": 566}, "structure": {"cell": {"a": 5.857, "b": 5.899, "c": 6.577, "alpha": 72.5, "beta": 82, "gamma": 60.84}, "sites": [["Fe", "2i", 0.1499, 0.1441, 0.4977], ["P", "2i", 0.4925, 0.4489, 0.6753], ["S", "2i", 0.1544, 0.4249, 0.7479], ["S", "2i", 0.1718, 0.9118, 0.2395], ["S", "2i", 0.4944, 0.7614, 0.7474]], "relaxed_in": "PBE+D3", "starting_structure": "a measured one from the Crystallography Open Database"}, "notes_on_the_results": {"notes": ["Electronic permittivity ε∞, with the ions held: principal values of 6.32, 13.74 and 23.78, with a mean of 14.61. Well below the gap and above the vibrations, the mean gives a refractive index of 3.823, and the birefringence is 2.363. Light that passes straight through the layers has indices of 3.707 and 4.876, which differ by 1.169. In PBE+D3, whose gaps are usually too narrow, the least direct gap is only 0.35 eV, so the index and the figures that follow from it may be too large. In our tests r²SCAN's ε∞ was 7% above measurement in GaAs, but 29% in Cu₂O, whose band edge has d states.", "Born charges in e, as means over directions: Fe +1.51 (principal values +0.82, +1.73 and +1.96), P +2.28 (principal values +0.58, +2.73 and +3.54), S1 −1.41 (principal values −2.23, −1.53 and −0.48), S2 −1.05 (principal values −1.88, −0.93 and −0.33), S3 −1.32 (principal values −1.81, −1.64 and −0.52).", "Static permittivity, with the ions free and the cell held: principal values of 6.74, 17.1 and 29.5, with a mean of 17.8. For a field straight across the layers it is 6.75. Of the 3.17 that the ions add to the mean, 0.92 comes from the vibration at 120 cm⁻¹ (kinetic energy 52% S and 39% Fe), 0.58 from that at 147 cm⁻¹ (43% S, 41% Fe and 16% P) and 0.48 from that at 229 cm⁻¹ (82% S and 14% P). The polar vibrations' mean frequency, weighted by what each adds and taken over inverse squares, is 164 cm⁻¹.", "Optical vibrations at Γ, without the longitudinal shift, run from 55 to 557 cm⁻¹, and number 27. The lowest one's kinetic energy is 73% Fe and 23% S, and the highest one's 59% P and 41% S. With the field that a long polar wave brings, the highest frequency in any direction is 566 cm⁻¹."], "on_the_method": {"caveats": ["In PBE+D3, whose gaps are usually too narrow, the least direct gap is only 0.35 eV, so the index and the figures that follow from it may be too large.", "D3's coefficients change steeply with this crystal's size, which may have given it a false cell, energy, modulus or magnetic order."]}}, "run_times": {"this_calculation": ["Our DFT code, PBE+D3 DFPT Γ-point phonons, permittivity and Born charges with their ground state (20 atoms, 112 k-points, 600-point k-mesh for the field's response in a reduced basis, spin-polarised): 16 min on 32 vCPUs (AMD EPYC)."]}}